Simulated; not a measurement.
{"formula": "Ba4BiAsO", "space_group": "I4mm", "property": "Seebeck coefficient against doping and temperature", "of": {"carriers": "electrons"}, "method": {"name": "Boltzmann equation at a constant relaxation time, on HSE06's bands with spin–orbit coupling, as our own script fitted them to its levels and r²SCAN's", "program": "The DFT code and BoltzTraP2 26.3.1", "known_error": "In our tests on 16 doped crystals with gaps under 1 eV in r²SCAN, it missed 66 measured coefficients by 20 μV/K in the median, and nine in ten by under 70. Our checks add no k-points between the lines that a note describes, so a value can occasionally be off by several times what they show, above all where many bands cross near an edge, as in a supercell."}, "notes": ["Each mass is that of one parabolic band with as many electrons and the same conductivity or Seebeck coefficient. Those are of the electrons alone, and count the undoped crystal's own among them.", "The values without an axis are for grains of all orientations side by side.", "While one sign of carrier conducts, the coefficient depends on how the relaxation time changes with energy, and not on its length. The second set of values has scattering in proportion to the density of states, which in doped crystals missed measurements by more, nearly always falling short, and sometimes had the wrong sign.", "Doping only moves the Fermi level in the static crystal's bands, which is crude at 10²¹ per cm³. Phonon drag and polarons are left out, and whether the crystal can be so doped or so heated isn't calculated.", "The remaining notes are on the crystal's structure and ground state.", "The ground state's two gaps alone don't show whether spin–orbit coupling has inverted the bands.", "Without spin–orbit coupling, the gap in r²SCAN+rVV10 of a compound of Pb, Bi or Po can be far wider than the real one, as it is in PbTe and Bi₂Te₃.", "With spin–orbit coupling a gap in r²SCAN+rVV10 is usually too narrow, unless the bands are inverted, so it needn't be nearer the real one than the gap without."], "caution": "Some of these results are doubtful; see the notes after them.", "structure": {"cell": {"a": 5.169, "c": 18.385}, "sites": [["Ba", "2a", 0, 0, 0], ["Ba", "2a", 0, 0, 0.3566], ["Ba", "4b", 0, 0.5, 0.1608], ["Bi", "2a", 0, 0, 0.8048], ["As", "2a", 0, 0, 0.5341], ["O", "2a", 0, 0, 0.1395]], "relaxed_in": "r²SCAN+rVV10", "starting_structure": "a calculated one, made by putting other elements into a structure from the Materials Project or the Crystallography Open Database and relaxing it with the learned potential PET-OMat"}, "values": {"net_doping_per_cm3": [1e+18, 1e+19, 1e+20, 1e+21], "seebeck_coefficient_microvolt_per_K": {"300 K": [-337, -156, -50, null], "600 K": [-435, -244, -96, null], "900 K": [-388, -305, -141, null]}, "seebeck_coefficient_with_scattering_by_density_of_states_microvolt_per_K": {"300 K": [-283, -107, -10, null], "600 K": [-370, -179, -31, null], "900 K": [-346, -229, -61, null]}, "seebeck_coefficient_by_axis_microvolt_per_K": {"a": {"300 K": [-336, -155, -51, null], "600 K": [-436, -245, -100, null], "900 K": [-384, -308, -145, null]}, "c": {"300 K": [-344, -162, -38, null], "600 K": [-430, -236, -61, null], "900 K": [-422, -280, -99, null]}}, "conductivity_over_relaxation_time_1e18_per_ohm_m_s": {"300 K": [0.11, 1.0, 7.3, null], "600 K": [0.09, 0.87, 6.7, null], "900 K": [0.092, 0.73, 5.9, null]}, "conductivity_over_relaxation_time_by_axis_1e18_per_ohm_m_s": {"a": {"300 K": [0.15, 1.4, 9.8, null], "600 K": [0.12, 1.2, 9.1, null], "900 K": [0.13, 0.99, 8.2, null]}, "c": {"300 K": [0.03, 0.29, 2.1, null], "600 K": [0.026, 0.25, 1.7, null], "900 K": [0.023, 0.19, 1.4, null]}}, "undoped_seebeck_coefficient_microvolt_per_K": {"300 K": -13, "600 K": -26, "900 K": -36}, "undoped_seebeck_coefficient_with_scattering_by_density_of_states_microvolt_per_K": {"300 K": -164, "600 K": -128, "900 K": -107}, "undoped_seebeck_coefficient_by_axis_microvolt_per_K": {"a": {"300 K": 16, "600 K": -5, "900 K": -21}, "c": {"300 K": -383, "600 K": -304, "900 K": -251}}, "undoped_conductivity_over_relaxation_time_1e18_per_ohm_m_s": {"300 K": 1.3e-06, "600 K": 0.0031, "900 K": 0.052}, "undoped_conductivity_over_relaxation_time_by_axis_1e18_per_ohm_m_s": {"a": {"300 K": 1.8e-06, "600 K": 0.0043, "900 K": 0.073}, "c": {"300 K": 2.8e-07, "600 K": 0.00066, "900 K": 0.01}}, "undoped_carriers_of_each_sign_per_cm3": {"300 K": 6000000000000.0, "600 K": 1.8e+16, "900 K": 3.8e+17}, "fermi_level_above_the_conduction_band_bottom_eV": {"300 K": [-0.04, 0.04, 0.21, null], "600 K": [-0.13, 0.0, 0.19, null], "900 K": [-0.25, -0.08, 0.15, null]}, "conductivity_mass_in_electron_masses": {"300 K": [0.26, 0.28, 0.39, null], "600 K": [0.31, 0.33, 0.42, null], "900 K": [0.38, 0.39, 0.48, null]}, "seebeck_mass_in_electron_masses": {"300 K": [0.29, 0.3, 0.36, null], "600 K": [0.32, 0.32, 0.37, null], "900 K": [0.35, 0.36, 0.4, null]}, "highest_power_factor_over_relaxation_time_1e10_W_per_m_K2_s": {"300 K": 2.5, "600 K": 6.6, "900 K": 16}, "doping_at_that_power_factor_per_cm3": {"300 K": 1e+19, "600 K": 4e+19, "900 K": 8e+20}, "seebeck_coefficient_at_that_power_factor_microvolt_per_K": {"300 K": -138, "600 K": -139, "900 K": -78}, "with_a_coefficient_of_at_least_100_microvolt_per_K": {"highest_power_factor_over_relaxation_time_1e10_W_per_m_K2_s": {"900 K": 12}, "doping_at_that_power_factor_per_cm3": {"900 K": 1e+20}, "seebeck_coefficient_at_that_power_factor_microvolt_per_K": {"900 K": -137}}, "gap_of_these_bands_eV": 0.7}, "ground_state": {"method": "r²SCAN+rVV10", "program": "dft", "energy_above_hull_meV_per_atom": 0, "magnetic_order": "none"}, "notes_on_the_results": {"notes": ["The bands are r²SCAN's, corrected by a fit to HSE06's own levels at 58 k-points. Near the edges the fit misses a point that is left out of it by about 11 meV, on average.", "The bands have a gap of 0.70 eV, against a gap of 0.54 eV in r²SCAN with spin–orbit coupling.", "Within 0.3 eV of their bottom, the conduction bands have minima at the zone-boundary point k = (0, 0, 1) (one valley). Here k is in the reciprocal axes of the conventional cell. Valleys with a barrier of under 15 meV between them count as one. Where two bands cross, the interpolation can make the crossing look like a valley.", "The sums count the calculated bands' states within 1.2 eV of the band edges, with BoltzTraP2's limit on the Fermi function's argument (fd._FD_XMAX) set to 60. For the second set, our script finds the mean squared velocity at each energy in bins of 0.005 meV, on up to eight randomly shifted k-meshes.", "BoltzTraP2 interpolated the bands from 152 k-points that symmetry leaves distinct, and misses further points near the edges by about 1 meV. The crystal's lattice planes lie up to 9.2 Å apart, so each k-point near a band edge was put on a line of 12 across the zone, at right angles to those planes. As a check, the sums were repeated with lines of half as many, and with a Fourier series that is smoother from one line to the next, each time with other random shifts. That changes the given tables of Seebeck coefficients and conductivities by 2% or less, with a coefficient's size taken as at least 86 μV/K and at most 500.", "The undoped crystal's own electrons and holes change the coefficient by 10 μV/K or more up to 10¹⁸ per cm³ at 900 K, and the second set's often at heavier doping and lower temperature too. Those values hang on the gap, and on giving electrons and holes the same relaxation time.", "The undoped values hang on the gap, and the coefficient above all on the assumption that electrons and holes have the same relaxation time. At 300 and 600 K they hold only for a perfect crystal, since a real one's defects can outnumber so few carriers.", "A null Seebeck coefficient at one doping is where the Fermi level would lie over 0.5 eV beyond the gap, which wasn't calculated.", "The highest power factor is sought among the dopings of 10¹⁷ to 10²¹ per cm³ that give the coefficient the carriers' own sign, and leave the Fermi level within 0.5 eV of the gap. At 900 K it is still rising at one of those limits. At 900 K its coefficient is under 100 μV/K in size, so the carriers' own conduction of heat would leave a poor thermoelectric."]}, "run_times": {"this_property": ["r²SCAN single point, 2 runs (7 atoms): 7 s (75 k-points) and 9 s (147 k-points) on 4 vCPUs (Intel Xeon 6975P-C).", "r²SCAN single point with band energies, 2 runs (7 atoms, 100 k-points): 9 s (bands at 3 k-points) and 23 s (bands at 61 k-points) on 4 vCPUs (Intel Xeon 6975P-C).", "r²SCAN+SOC single point with band energies, 4 runs (7 atoms, 72 k-points): from 15 s (bands at 20 k-points) to 92 s (bands at 80 k-points) on 16 vCPUs (Intel Xeon), summing to 2.4 min.", "r²SCAN+SOC single point with band energies, 3 runs (7 atoms, 72 k-points): from 17 s (bands at 6 k-points) to 41 s (bands at 4 k-points) on 4 vCPUs, summing to 91 s.", "Gaussian-process model of a hybrid's correction to the bands, 4 runs: 1 to 3 s each on 4 vCPUs (Intel Xeon), summing to 6 s.", "HSE06+SOC single point with band energies, 3 runs (7 atoms, 25 k-points, light settings): from 2.6 min (bands at 16 k-points) to 6.1 min (bands at 20 k-points) on 16 vCPUs, summing to 13 min.", "BoltzTraP2, band interpolation and Boltzmann transport, 3 runs (7 atoms, 18 bands): from 24 s (152 irreducible k-points) to 32 s (113 irreducible k-points) on 4 vCPUs (Intel Xeon), summing to 83 s.", "BoltzTraP2, band interpolation and search for valleys (7 atoms, 18 bands, 78 irreducible k-points): 5 s on 4 vCPUs (Intel Xeon).", "Together these used 4.4 vCPU-hours."]}}